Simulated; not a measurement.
{"material": "amorphous SiO₂/largely crystalline HfO₂ with an oxide layer of 75% Sc and 25% C", "family": "dipole layers between amorphous silica and largely crystalline hafnia", "design": {"dopant": "Sc", "codopant": "C", "share": 25}, "added_cations_1e14_per_cm2": {"C": 1.81, "Sc": 5.44}, "method": "Learned potentials made this structure. NEP89 quenched the two films, and PET-MAD relaxed them, and then, with every mass set to 25 u, melted the middle of the stack at 5000 K, held it at 3200 K for 4.5 ps, cooled it to 1400 K in 9 ps and then to 100 K, and relaxed it. r²SCAN at 500 eV (PAW, Γ point, dipole correction) then relaxed it for up to 12 steps, towards 0.12 eV/Å. Atoms tagged 0 stayed where the potentials put them, and those tagged 2 moved as one body. The undoped stacks' and crystalline oxides' values were calculated beforehand in the DFT code, with the same PAW files. A threshold shift is the vacuum step of a blank, which is the same stack with a layer of HfO₂, less this stack's. In trials with C alone, no chain of bonds joined the silica to the hafnia in 12 of 16 cells. The shift of such a cell is that of two separate faces with the oxide between them, and not of a bonded gate stack. About half of the carbon was free CO₂.", "check_against_measurements": "This method missed its check: for six elements, differences between mean shifts were 0.32 V off, where 0.25 was allowed and predicting no change gives 0.44. That supports a large change's direction, and not its size. The other quantities are unchecked. No measured shift was compared for C. Measured with Sc alone, in other stacks: −0.05 V for a whole film of its oxide, with fixed charge taken out (Adachi et al., ECS Transactions 11(4), 157, 2007).", "limits": "There is no silicon channel, gate metal or fixed charge, and the layer was put at the interface by hand. The potentials have no explicit long-range electrostatics. PET-MAD's energies favour large dipoles more than r²SCAN's do, so it probably exaggerates differences between layers. The slab's free faces can set its gap. The melt's height is fixed by an assumed volume for each oxide, which the added thickness mostly repeats.", "note": "This is one small glass. Its step scatters from glass to glass by 0.6 to 1.2 V, depending on the layer, so only the mean of many is a prediction. A state's shares are as the DFT code divides it among the atoms, and another division would give other shares.", "zero_of_the_shifts": "The blank only adds HfO₂ to HfO₂, which should shift nothing, yet its vacuum step lies 0.26 ± 0.05 V from that of the stack with no layer, for an unknown cause. So the zero of these shifts is unsure by about that much, and those from the blank were mostly more negative than the measured ones. This layer's mean shift is negative from the blank and positive from the stack with no layer, so the calculation doesn't show which way it moves a threshold.", "threshold_shift_of_all_cells_V": {"mean": -0.112, "standard_error": 0.085, "cells": 128, "mean_from_the_stack_with_no_layer": 0.152}, "r2SCAN": {"vacuum_step_hafnia_less_silica_eV": -1.831, "slab_gap_eV": 4.243, "highest_filled_state_shares": {"O": 0.95, "Si": 0.03, "Hf": 0.0, "Sc": 0.01, "C": 0.0}, "lowest_empty_state_shares": {"O": 0.39, "Si": 0.0, "Hf": 0.54, "Sc": 0.06, "C": 0.0}, "threshold_shift_V": 0.413, "largest_force_left_eV_per_angstrom": 0.108, "dopants": {"C": {"effective_coordination_number": 2.98, "oxygen_bond_angstrom": 1.278, "share_of_its_oxygens_on_Si": 0.0, "share_of_its_oxygens_on_Hf": 0.33}, "Sc": {"effective_coordination_number": 4.74, "oxygen_bond_angstrom": 2.049, "share_of_its_oxygens_on_Si": 0.45, "share_of_its_oxygens_on_Hf": 0.45}}, "Si_O_Si_bridges": 40, "oxygens_on_one_Si": 17, "O_O_bonds": 0}, "structure_from_the_learned_potentials": {"cell_angstrom": [10.5, 10.5, 29.0], "elements": "O O O O O O Si O O O O O Si Si O O Si O O Si O O Si Si O O O Si O Si Si O O O O O Si O O O Si O O Si Si Si O Si Si Si Si Si O O Si Si O O O O O Si O O Si O O O O O O O Hf O Hf Hf O Hf Hf Hf O Hf O O O O O O O Hf Hf O Hf Hf O O O O Hf O O O Hf O O O O Hf O O O O O Hf O O O Hf Hf Hf O Hf O O O Hf Hf O O O O O O O O O O Hf Hf O O O Hf O O O Sc O O Sc O C O Sc Sc O O O O O O O Sc Sc C", "tags": "110111010000111101000011111101010110011010100010111110011111100110000001211121212222122121212111212211212112111221112111122221221122122221211122111111111111111111111", "positions_angstrom": [[9.13, 3.612, 11.347], [2.176, 9.558, 9.834], [5.738, 10.232, 6.309], [0.403, 6.737, 14.065], [6.143, 2.45, 14.543], [5.212, 4.485, 13.237], [6.43, 6.566, 7.537], [2.809, 5.734, 13.244], [1.25, 0.537, 7.422], [0.655, 1.933, 5.302], [3.642, 8.702, 6.747], [6.142, 5.999, 9.059], [5.671, 2.966, 13.038], [5.126, 6.825, 10.056], [10.066, 1.313, 9.076], [5.847, 7.969, 10.894], [0.728, 7.141, 7.938], [2.208, 1.711, 9.51], [9.621, 7.134, 5.392], [8.644, 1.46, 8.277], [10.139, 5.967, 7.696], [3.02, 0.403, 5.629], [4.348, 5.743, 12.697], [9.376, 10.149, 12.344], [0.542, 5.274, 11.934], [8.785, 1.011, 11.674], [1.746, 7.692, 11.894], [9.193, 0.393, 15.297], [0.461, 9.756, 5.197], [4.135, 0.6, 12.394], [0.999, 1.764, 8.459], [4.409, 5.781, 11.087], [2.16, 6.698, 7.286], [0.754, 7.471, 9.536], [6.779, 2.7, 11.908], [4.944, 6.432, 6.823], [1.363, 0.512, 5.806], [7.815, 2.267, 9.461], [8.233, 9.056, 12.508], [7.773, 0.113, 8.05], [3.124, 0.34, 9.534], [8.379, 9.39, 5.88], [8.463, 7.543, 14.987], [7.14, 9.61, 6.937], [4.124, 10.233, 6.687], [3.674, 7.267, 7.458], [4.311, 2.186, 12.651], [10.28, 2.947, 6.287], [1.373, 6.378, 12.781], [9.809, 4.406, 12.572], [1.154, 8.585, 10.655], [8.136, 2.364, 11.068], [6.002, 8.751, 14.989], [0.056, 8.493, 7.343], [9.87, 8.713, 5.89], [1.822, 0.635, 18.864], [0.052, 9.554, 11.371], [5.517, 10.368, 12.884], [5.102, 6.98, 13.422], [9.451, 9.838, 16.557], [1.659, 1.897, 15.582], [9.252, 5.818, 6.34], [8.962, 2.128, 6.825], [3.014, 0.108, 13.451], [9.381, 6.302, 14.578], [9.746, 4.379, 5.696], [3.961, 7.389, 9.053], [6.796, 8.162, 7.601], [7.65, 5.815, 6.745], [4.055, 0.388, 8.18], [0.745, 3.134, 7.602], [4.076, 0.386, 10.815], [5.279, 6.73, 22.273], [0.6, 9.882, 19.026], [5.029, 0.49, 18.351], [8.997, 5.612, 18.176], [5.278, 2.846, 23.747], [7.079, 8.354, 19.468], [3.528, 4.142, 23.377], [3.587, 3.129, 19.656], [1.779, 2.846, 23.749], [7.03, 9.393, 23.374], [0.029, 0.363, 21.988], [7.028, 2.892, 21.792], [3.145, 1.67, 18.261], [5.281, 8.098, 23.744], [5.278, 0.038, 23.799], [1.809, 4.222, 19.63], [3.526, 2.891, 21.792], [9.246, 0.26, 18.431], [3.528, 9.392, 23.374], [5.343, 9.473, 19.682], [7.026, 4.142, 23.376], [0.053, 3.074, 19.594], [6.112, 2.27, 17.805], [1.804, 7.446, 20.27], [3.528, 0.364, 21.985], [7.143, 10.085, 17.987], [8.776, 6.728, 22.274], [0.032, 8.143, 21.788], [9.245, 1.815, 16.043], [5.304, 4.3, 19.896], [0.029, 9.39, 23.375], [1.772, 1.593, 20.239], [3.53, 5.615, 21.987], [8.731, 1.723, 19.794], [8.345, 7.567, 17.876], [1.778, 6.728, 22.272], [0.005, 4.141, 17.813], [0.333, 6.58, 18.372], [7.071, 4.764, 18.063], [8.779, 8.097, 23.745], [8.778, 0.039, 23.803], [5.232, 5.763, 18.293], [8.848, 4.209, 19.738], [5.89, 7.642, 17.446], [0.029, 2.89, 21.794], [6.966, 3.202, 19.544], [10.445, 8.043, 19.712], [1.893, 5.332, 17.792], [5.228, 1.707, 20.093], [5.28, 1.479, 22.274], [3.53, 8.141, 21.79], [1.778, 5.288, 23.8], [5.278, 5.288, 23.801], [7.561, 8.677, 16.333], [1.778, 1.478, 22.276], [8.78, 2.847, 23.749], [9.387, 5.333, 15.929], [3.772, 4.279, 17.924], [8.775, 5.288, 23.803], [7.027, 5.614, 21.987], [2.015, 6.754, 16.215], [7.032, 8.143, 21.789], [1.778, 8.097, 23.743], [7.031, 0.366, 21.986], [1.779, 0.038, 23.802], [3.637, 8.197, 19.717], [0.027, 4.142, 23.378], [1.876, 4.039, 16.024], [5.416, 6.982, 20.053], [8.738, 6.853, 20.141], [8.78, 1.48, 22.277], [0.026, 5.614, 21.989], [8.77, 5.481, 13.293], [10.319, 3.481, 13.784], [5.78, 0.353, 14.82], [4.443, 0.194, 16.337], [3.381, 6.741, 18.357], [5.452, 3.457, 16.231], [3.029, 9.926, 18.82], [2.445, 2.905, 15.72], [3.674, 2.8, 15.52], [2.643, 10.467, 15.337], [10.312, 3.423, 15.715], [7.639, 0.004, 15.112], [8.795, 9.424, 19.852], [1.439, 8.954, 16.331], [0.489, 1.546, 18.199], [5.26, 5.404, 16.178], [9.956, 0.094, 13.884], [3.158, 8.324, 15.172], [6.392, 8.502, 12.682], [4.871, 7.22, 15.444], [2.145, 7.981, 15.943]]}, "structure_after_r2SCAN": {"cell_angstrom": [10.5, 10.5, 29.0], "elements": "O O O O O O Si O O O O O Si Si O O Si O O Si O O Si Si O O O Si O Si Si O O O O O Si O O O Si O O Si Si Si O Si Si Si Si Si O O Si Si O O O O O Si O O Si O O O O O O O Hf O Hf Hf O Hf Hf Hf O Hf O O O O O O O Hf Hf O Hf Hf O O O O Hf O O O Hf O O O O Hf O O O O O Hf O O O Hf Hf Hf O Hf O O O Hf Hf O O O O O O O O O O Hf Hf O O O Hf O O O Sc O O Sc O C O Sc Sc O O O O O O O Sc Sc C", "tags": "110111010000111101000011111101010110011010100010111110011111100110000001211121212222122121212111212211212112111221112111122221221122122221211122111111111111111111111", "positions_angstrom": [[9.591, 3.61, 11.118], [2.203, 9.497, 9.543], [5.738, 10.232, 6.309], [0.659, 6.867, 13.896], [6.461, 2.461, 14.292], [5.277, 4.485, 13.255], [6.43, 6.566, 7.537], [3.048, 5.945, 13.238], [1.25, 0.537, 7.422], [0.655, 1.933, 5.302], [3.642, 8.702, 6.747], [6.142, 5.999, 9.059], [5.965, 3.09, 12.855], [5.163, 6.868, 10.02], [10.07, 1.292, 9.066], [5.94, 8.034, 10.764], [0.728, 7.141, 7.938], [2.205, 1.694, 9.52], [9.621, 7.134, 5.392], [8.644, 1.46, 8.277], [10.139, 5.967, 7.696], [3.02, 0.403, 5.629], [4.558, 5.807, 12.669], [9.606, 10.276, 12.201], [0.905, 5.37, 11.771], [8.871, 1.106, 11.608], [1.974, 7.838, 11.762], [9.604, 0.537, 15.115], [0.461, 9.756, 5.197], [4.591, 0.633, 12.218], [0.999, 1.764, 8.459], [4.528, 5.804, 11.071], [2.16, 6.698, 7.286], [0.733, 7.446, 9.539], [7.178, 3.155, 11.819], [4.944, 6.432, 6.823], [1.363, 0.512, 5.806], [7.88, 2.361, 9.415], [8.565, 9.094, 12.404], [7.773, 0.113, 8.05], [3.11, 0.321, 9.492], [8.379, 9.39, 5.88], [8.712, 7.496, 14.784], [7.14, 9.61, 6.937], [4.124, 10.233, 6.687], [3.674, 7.267, 7.458], [4.765, 2.232, 12.198], [10.28, 2.947, 6.287], [1.646, 6.516, 12.642], [10.209, 4.43, 12.364], [1.255, 8.627, 10.522], [8.399, 2.513, 10.961], [6.475, 8.831, 14.696], [0.056, 8.493, 7.343], [9.87, 8.713, 5.89], [2.443, 0.704, 18.614], [0.266, 9.717, 11.208], [6.046, 10.449, 12.467], [5.458, 6.991, 13.299], [9.94, 9.923, 16.299], [2.015, 1.98, 15.37], [9.252, 5.818, 6.34], [8.962, 2.128, 6.825], [3.888, 0.265, 13.645], [9.692, 6.313, 14.375], [9.746, 4.379, 5.696], [3.961, 7.389, 9.053], [6.796, 8.162, 7.601], [7.65, 5.815, 6.745], [4.055, 0.388, 8.18], [0.745, 3.134, 7.602], [3.959, 0.198, 10.843], [5.922, 6.815, 22.004], [1.225, 9.966, 18.78], [5.75, 0.547, 18.158], [9.601, 5.725, 17.909], [5.921, 2.931, 23.478], [7.724, 8.435, 19.254], [4.172, 4.227, 23.108], [4.194, 3.168, 19.376], [2.422, 2.931, 23.48], [7.673, 9.478, 23.105], [0.672, 0.448, 21.719], [7.672, 2.977, 21.523], [3.727, 1.719, 17.952], [5.924, 8.183, 23.476], [5.922, 0.123, 23.53], [2.441, 4.294, 19.35], [4.17, 2.976, 21.523], [9.854, 0.349, 18.182], [4.172, 9.477, 23.105], [5.962, 9.521, 19.491], [7.67, 4.227, 23.108], [0.675, 3.172, 19.323], [6.727, 2.406, 17.589], [2.445, 7.518, 19.998], [4.172, 0.449, 21.716], [7.733, 10.183, 17.826], [9.42, 6.813, 22.006], [0.675, 8.227, 21.519], [9.72, 1.917, 15.936], [5.88, 4.361, 19.646], [0.672, 9.475, 23.107], [2.437, 1.669, 19.975], [4.173, 5.7, 21.719], [9.34, 1.821, 19.533], [8.944, 7.682, 17.625], [2.422, 6.813, 22.003], [0.624, 4.227, 17.541], [0.951, 6.644, 18.137], [7.695, 4.914, 17.92], [9.422, 8.182, 23.477], [9.422, 0.124, 23.535], [5.84, 5.801, 18.066], [9.504, 4.306, 19.491], [6.473, 7.742, 17.197], [0.673, 2.975, 21.526], [7.604, 3.32, 19.303], [11.082, 8.128, 19.45], [2.493, 5.406, 17.504], [5.844, 1.78, 19.853], [5.923, 1.564, 22.005], [4.173, 8.226, 21.521], [2.422, 5.373, 23.531], [5.922, 5.373, 23.532], [8.04, 8.786, 16.101], [2.422, 1.563, 22.007], [9.423, 2.932, 23.48], [9.823, 5.372, 15.73], [4.379, 4.301, 17.626], [9.418, 5.373, 23.534], [7.67, 5.699, 21.718], [2.493, 6.865, 15.967], [7.676, 8.228, 21.52], [2.422, 8.181, 23.474], [7.674, 0.451, 21.718], [2.423, 0.122, 23.533], [4.269, 8.256, 19.442], [0.671, 4.227, 23.11], [2.433, 4.126, 15.699], [6.041, 7.041, 19.794], [9.371, 6.948, 19.882], [9.424, 1.564, 22.009], [0.67, 5.699, 21.72], [9.122, 5.448, 13.105], [10.754, 3.516, 13.568], [6.185, 0.359, 14.481], [5.169, 0.27, 16.219], [3.998, 6.797, 18.06], [5.856, 3.468, 16.021], [3.648, 9.982, 18.556], [2.876, 2.927, 15.47], [4.091, 2.655, 15.332], [3.301, 10.656, 15.469], [10.812, 3.495, 15.497], [8.04, 0.169, 15.01], [9.441, 9.509, 19.612], [1.893, 9.06, 16.122], [1.098, 1.62, 17.965], [5.886, 5.429, 15.976], [10.274, 0.268, 13.666], [3.811, 8.51, 15.314], [6.73, 8.499, 12.472], [5.44, 7.274, 15.307], [2.673, 8.115, 15.826]]}, "run_times": ["melt and quench of 2 cells with the learned potential PET-MAD, 64 runs (165 atoms): 2,082 to 5,912 s each on 4 vCPUs (AMD EPYC, Intel Xeon).", "r²SCAN relaxation, 128 runs (165 atoms): 123 to 1,053 s each on 16 vCPUs (AMD EPYC, Intel Xeon).", "HSE06 single point, 4 runs (165 atoms): 531 to 640 s each on 16 vCPUs (AMD EPYC, Intel Xeon)."]}